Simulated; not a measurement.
{"formula": "Ti2WB6", "space_group": "P6/mmm", "property": "orbital make-up of the electronic states", "method": {"name": "r²SCAN, with Löwdin's projections of the states", "program": "our DFT code", "known_error": "In our tests on 61 crystals, our DFT code and VASP agreed within 0.05 eV on a centre and 1 point on a share nine times in ten, but another choice of orbitals often changes a share by 10 to 60% of itself, and typically moves a centre by 0.1 eV, or by 0.3 for an early metal's d and 0.7 for a metal's p."}, "notes": ["Our DFT code projects the states on free atoms' orbitals, made orthogonal by Löwdin's method, and our own script averages over energy, so counts and shares are approximate.", "A shell's centre is the mean energy of the middle 80% of its filled states, over all its element's atoms, and its marks are the means around their 10% and 90% points. Its count includes its share of the bonds, so a formally empty shell has one too.", "Energies are from the Fermi level, and states are counted down to −17 eV. A shell may have gaps between its marks, so its centre is a mean and needn't be a level. Weight in a distant band can pull a mark far out, and the centre too.", "Densities of states are of both spins, and are converged to about 5%, except beside narrow peaks and in dips. Those at the Fermi level are averaged over about 0.1 eV, so beside a steep edge they take in its tail.", "The rest of the states lies in shells that aren't named, such as most elements' outer s, or in no orbital, as between the atoms. Most metals' empty p shells aren't projected on, so their neighbours' counts and shares take in part of that weight.", "These states are calculated without spin–orbit coupling, which would split W 5d."], "values": {"filled_shells": {"Ti 3d": {"electrons_per_atom": 2.9, "centre_eV": -3.71, "lower_mark_eV": -8.8, "upper_mark_eV": -0.5}, "W 5d": {"electrons_per_atom": 4.8, "centre_eV": -4.9, "lower_mark_eV": -10.2, "upper_mark_eV": -1.1}, "B 2p": {"electrons_per_atom": 2.6, "centre_eV": -6.29, "lower_mark_eV": -11.1, "upper_mark_eV": -3.3}}, "states_at_the_fermi_level_per_eV_per_atom": 0.27, "mean_states_per_eV_per_atom_in_ranges_from_the_fermi_level": {"−1.5 to 0 eV": 0.17, "−0.3 to 0 eV": 0.26, "0 to 0.3 eV": 0.3, "0 to 1.5 eV": 0.42}, "shares_at_the_fermi_level_percent": {"Ti 3d": 49, "W 5d": 30, "B 2p": 18, "the rest": 3}, "states_at_the_fermi_level_per_eV_per_atom_of_its_element": {"Ti 3d": 0.59, "W 5d": 0.71, "B 2p": 0.073}}, "structure": {"cell": {"a": 5.267, "c": 3.19}, "sites": [["Ti", "2c", "1/3", "2/3", 0], ["W", "1a", 0, 0, 0], ["B", "6k", 0.335, 0, 0.5]], "relaxed_in": "r²SCAN", "starting_structure": "a calculated one from the Alexandria database"}, "ground_state": {"method": "r²SCAN", "program": "our DFT code", "energy_above_hull_meV_per_atom": 48, "magnetic_order": "none"}, "notes_on_the_results": {"notes": ["Within 1.5 eV of the Fermi level the density of states, per eV and atom and averaged over about 0.1 eV, is highest (0.58) at +1.00 eV. Within 1.5 eV of the Fermi level it is lowest (0.066) at −1.35 eV."]}, "run_times": {"this_property": ["Our DFT code, r²SCAN single point with density of states (9 atoms, 704 k-points, 4,725-point k-mesh for the density of states): 25 s on 4 vCPUs (AMD EPYC)."]}}